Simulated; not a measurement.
{"formula": "MnSn2S4", "space_group": "Cmmm", "property": "magnetocrystalline anisotropy and orbital moments", "method": {"name": "r²SCAN with spin–orbit coupling, in the projected form, by second variation, summed by tetrahedra", "program": "dft", "known_error": "On 20 ferromagnetic metals in our tests, given their measured structures and orders, it had the measured easy direction for 16 and the anisotropy constant within a factor of two for 10, but another order can reverse its sign. r²SCAN has no unique form for spins that can tilt. On 60 random magnets with small cells, in the DFT code but with smearing, older PAW data and coarser k-meshes, the spin–orbit part in its multicollinear form, which we trust less, differed from the projected form's by a median of 21%, and had the other sign for 6. In the projected form, second variation came within 10% of self-consistent runs for 56 of the 58 of those that had both."}, "notes": ["These values belong to the calculated collinear order, which may well not be the real one, and another order would have others.", "The anisotropy is for 0 K, and includes the dipolar energy. We haven't tested the orbital moments against measurements.", "The remaining notes are on the crystal's structure and ground state.", "Without a U, r²SCAN can turn an insulating sulfide or selenide with moments into a metal, as r²SCAN did GaV₄S₈ in our tests, though most such metals had no gap in HSE06 either.", "r²SCAN can give a metal moments that are too large, or that the real one lacks, and can choose the wrong order."], "structure": {"cell": {"a": 7.906, "b": 10.501, "c": 3.793}, "sites": [["Mn", "2a", 0, 0, 0], ["Sn", "4f", 0.25, 0.25, 0.5], ["S", "4h", 0.218, 0, 0.5], ["S", "4i", 0, 0.2473, 0]], "relaxed_in": "r²SCAN", "starting_structure": "a calculated one from the Alexandria database"}, "values": {"anisotropy_constant_MJ_per_m3": 0.21, "anisotropy_energy_meV_per_magnetic_atom": 0.21, "easy_axis": "b", "hard_axis": "c", "direction_is_clear_of_the_k_point_error": true, "orbital_moments_μB": {"spins along b": {"Mn": 0.002}, "spins along a": {"Mn": 0.003}}}, "ground_state": {"method": "r²SCAN", "program": "dft", "energy_above_hull_meV_per_atom": 125, "magnetic_order": "antiferromagnetic"}, "notes_on_the_results": {"notes": ["In the calculated order, spins are opposed in all of the Mn–Mn pairs at 3.79 Å. The real crystal's pattern can be another.", "Spin–orbit coupling is added to the collinear state by second variation. In r²SCAN the spin moments within atomic spheres are Mn ±4.19 μB.", "The easiest direction is b. Spins along a cost 0.206 meV per magnetic atom more, and along c, the hardest, 0.280. The barrier between the first two is K = 0.210 MJ/m³, to within about 0.003 from the k-points and how they are summed.", "In meV per magnetic atom, the energy along a less that along b is made of +0.197 from spin–orbit coupling in second variation with smearing, +0.004 from removing the smearing and +0.005 from the dipolar fields between the atoms (without a sample's shape). Half the change in each element's spin–orbit energy is Mn +0.163, Sn +0.013, S +0.024. That splits what two elements cause together equally between them, and would add up to the first part if second order were exact.", "Orbital moments are means over a site's atoms, projected on orthogonalised (Löwdin) atomic orbitals, in second variation, and positive where parallel to the atom's spin.", "The dipolar part is summed over the spin density of the run without spin–orbit coupling. It leaves out each atom's field on itself, taking an atom to be all the points that lie nearest to it.", "In its projected form, r²SCAN sees the spin density only along the direction that is being tested, so a tilt of the spins away from that direction has no exchange field.", "The finest k-mesh has 1,440 points. The directions' energies are summed on it by tetrahedra, which have no smearing but converge more slowly with the k-mesh. The density, the spin and orbital moments and the elements' shares have a Gaussian smearing of 0.1 eV. The PAW data and the cutoff, of 528 eV, are the defaults of the DFT code."]}, "run_times": {"this_property": ["r²SCAN single point (14 atoms, 180 k-points, spin-polarised): 28 s on 8 vCPUs (Intel Xeon).", "NumPy and SciPy, dipolar sum over the spin density: 8 s on 8 vCPUs (Intel Xeon).", "r²SCAN single point with force-theorem magnetic anisotropy, continued from the converged state (14 atoms, 180 k-points, 1,440-point k-mesh for the non-self-consistent bands, spin-polarised): 6.3 min on 8 vCPUs (Intel Xeon).", "Together these used 55 vCPU-minutes."]}}